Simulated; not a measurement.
{"formula": "Cs2Pt3S4", "space_group": "Fmmm", "property": "large polarons", "method": {"name": "r²SCAN+rVV10, by Fröhlich's model and Feynman's solution of it, from the band masses, the Born charges and the vibrations at Γ, with the response to a field in r²SCAN", "program": "dft", "known_error": "In our tests on six simple semiconductors and halides, the electrons' coupling lay within 20% of the value that follows from measurements in five (listed by Devreese, arXiv:cond-mat/0004497) and was half of it in CuCl (whose measured phonon we took from memory), and holes, edges of d or f bands and compounds of Pb, Bi or Po weren't tested."}, "notes": ["Spin–orbit coupling is left out. Where an edge is made of the levels of Pt, other than s levels, it can change that carrier's mass severalfold, and the other values change with the mass.", "Masses are in electron masses, at the polar phonons' energy from each band edge, and α is the Fröhlich coupling. The model leaves out short-range forces, which can trap a carrier whatever its α.", "Here k is in the reciprocal vectors of the cell that is given.", "The remaining notes are on the crystal's structure and ground state.", "The gap in r²SCAN+rVV10 is typically 20 to 30% too narrow, by our tests."], "caution": "Some of these results are doubtful; see the notes after them.", "values": {"electron_frohlich_coupling": null, "electron_polaron_binding_meV": null, "electron_polaron_mass_m_e": null, "hole_frohlich_coupling": null, "hole_polaron_binding_meV": null, "hole_polaron_mass_m_e": null, "mean_longitudinal_polar_phonon_meV": null}, "structure": {"cell": {"a": 6.414, "b": 10.937, "c": 13.447}, "sites": [["Cs", "8i", 0, 0, 0.3444], ["Pt", "4a", 0, 0, 0], ["Pt", "8e", 0.25, 0.25, 0], ["S", "16m", 0, 0.168, 0.1098]], "relaxed_in": "r²SCAN+rVV10", "starting_structure": "a measured one from the Crystallography Open Database"}, "ground_state": {"method": "r²SCAN+rVV10", "program": "dft", "energy_above_hull_meV_per_atom": 0, "magnetic_order": "none"}, "notes_on_the_results": {"notes": ["A polar vibration is so soft that the coupling depends on small errors in the forces. The lowest polar one lies at 59 cm⁻¹, and its kinetic energy is 72% Cs and 24% Pt. Adding (2.5 meV)² to the square of each vibration's energy changes the coupling by more than our limit of 8%.", "ε∞ is 5.88 and ε₀ is 8.44, and 1/ε∞ − 1/ε₀, as a mean over directions, is 0.0538. The longitudinal polar modes that screen most lie between 8 and 36 meV. One mean stands for them only roughly. Of all this, only ε∞ counts as a value.", "Electrons, at a point near k = (0.39, 0.05, 1): the conductivity mass is 1.1, and α uses ⟨√m⟩² = 1.5. Summed over the polar modes, α is 2.37, and with a mean phonon of 12 meV the length √(ħ/2mω) is 14.4 Å. The polaron is bound by 29.5 meV, and its mass is 2.2. With the band's anisotropy, the coupling is taken to add to the polaron's mass as α = 3.21 would in a round band. By direction and band, the masses run from about 0.45 to 5.3 or more, so one mass stands for them only roughly. None of these numbers for the electrons counts as a value, since they rest on that soft vibration, and since in r²SCAN+rVV10 another valley at a point near k = (0, 0.71, 1), or a flat stretch of the band, lies within 0.05 eV of their edge, and the model leaves that out.", "Holes, at the zone-boundary point k = (0, 1, 1): the conductivity mass is 1.2, and α uses ⟨√m⟩² = 1.2. Summed over the polar modes, α is 2.06, and with a mean phonon of 12 meV the length √(ħ/2mω) is 16.3 Å. The polaron is bound by 25.2 meV, and its mass is 1.8. Another valley at the zone-boundary point k = (0, 0, 1), 0.13 eV further from the gap, is left out. None of these numbers for the holes counts as a value, since they rest on that soft vibration.", "The remaining notes are on the crystal's structure and ground state.", "Learned potentials relaxed some other structures of this formula and put them higher, and DFT didn't calculate them, so one may still be lower."]}, "run_times": {"this_property": ["r²SCAN+rVV10 finite-difference Γ-point phonons with their ground state (9 atoms, 60 k-points): 35 s on 16 vCPUs (AMD EPYC).", "r²SCAN DFPT permittivity and Born charges with their ground state (9 atoms, 60 k-points, further k-points of its own for the field's response): 14 s on 16 vCPUs (AMD EPYC).", "r²SCAN+rVV10 single point with band energies (9 atoms, 45 k-points, bands at 197 k-points): 9 s on 16 vCPUs (AMD EPYC).", "r²SCAN+rVV10 single point with band energies, 8 runs (9 atoms, 45 k-points): from 7 s (bands at 1 k-point) to 17 s (bands at 56 k-points) on 4 vCPUs (AMD EPYC), summing to 83 s.", "Together these used 21 vCPU-minutes."]}}